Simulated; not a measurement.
{"material": "amorphous AlN", "defect": "N vacancy", "method": "These results are calculated by density functional theory, in the hybrid HSE06 unless a key names another functional. The film is modelled by 6 periodic cells, with no surface, which were chosen from 12 for a low energy and a wide gap. First the learned potential PET-MAD-S 1.6 quenched them from the melt at about 100 K/ps, with springs to keep hot anions from pairing. r²SCAN then aged each by keeping whichever of over 100 local disturbances lowered it, and r²SCAN+rVV10 relaxed it to zero stress. Plain r²SCAN then relaxed its atoms once more. Each site is a random N atom of a cell. The film only relaxes about the defect, and isn't melted or annealed with it. The search can move the defect by a bond or more, and to another place at each charge. Our plane-wave PAW DFT code relaxed each charge at fixed volume and spin, first in r²SCAN (500 eV) from distorted starts and from the neighbouring charges' structures, and then in HSE06 (450 eV) from the best of those, at the k-point (¼, ¼, ¼), with Γ too for the band edges. Spin–orbit coupling and zero-point motion are left out. Charged cells have Kumagai and Oba's correction, and vertical levels that of Gake et al., both in our own code, with the film's dielectric constants from perturbation theory in r²SCAN, at Γ in one to three of its cells.", "known_error": "In our tests, mostly on vacancies, H and main-group guests in oxides and nitrides, a site's thermodynamic level in HSE06 moved by 0.05 eV in VASP at the same structures (root mean square), by 0.2 in a cell four times as large, and by 0.2 with 60% more starts, which moved a mean of six sites by 0.1. Most hardly moved, and a few by 1 eV or more. Those starts moved HSE06's vertical levels by 0.4 eV, and formation energies in both HSE06 and r²SCAN by 0.2, apart from two sites in Si₃N₄. Where we compared them, HSE06's gaps of such cells lay from about 1.5 eV under measured ones (SiO₂ and AlN) to about 1 over (Nb₂O₅), so whether a level near an edge is in a real film's gap isn't settled.", "check_against_measurements": "We found no measured level of an identified defect in an amorphous nitride. In HSE06, eleven vertical levels in amorphous oxides were 0.9 eV from measured absorption, photoemission and detrapping energies (root mean square), which misses our bar of 0.6, though an absorption also has the attraction that these leave out. The error in a change was 1.2 eV, against 2.1 for predicting none. HSE06's thermodynamic levels in two silicate glasses failed against redox potentials in melts: under 80% of pairs were in order, and changes were worse than predicting none. A melt compensates each charge and these cells don't, and the errors follow the defect's charge, by about 1 eV for each unit.", "definitions": "A level is the Fermi level at which two relaxed charges are equal in energy, whatever barrier lies between them. A vertical level keeps the atoms of its first charge, and has no attraction between electron and hole. Each method's edges are its own highest filled and lowest empty levels of the same cell with nothing added. They can be tail states, and they and the film's own traps can lie on the miscoordinated atoms that a fast quench leaves. U is the level at which a charge gains an electron less that at which it loses one. It is given only at sites where every carrier is on or beside the defect, so its mean needn't be the difference of the mean levels. A carrier counts as spread if under about half of it lies in a sphere of 15 atoms' volume. So small a cell can't hold a shallow, hydrogen-like state. A state with no unpaired electron is spin-restricted. Each method has its own state of each charge, which is the lowest that it found, except that one with a spread carrier has to be 0.7 eV lower to count, and one with a carrier trapped elsewhere 0.5 eV. Charges that weren't tried can be lower, as the film itself can trap further carriers. A bond is any contact within 0.45 Å of the covalent radii's sum that no third atom bridges at over 80°. Formation energies have the Fermi level at the method's own valence edge, and exchange atoms with N₂ molecules. They leave out what the glass itself gained, where undoing the defect shows a gain. That as first relaxed is of the vacancy where it was made, with no search. An atom's spin or share is that in its Voronoi cell.", "charges_tried": ["+3", "+2", "+1", "0", "−1"], "site": "1 of 6", "place_angstrom": [6.06, 4.54, 7.99], "bonds_of_the_N_that_was_there_in_r2scan": "Al at 1.85, Al at 1.91, Al at 1.92, Al at 1.94 Å", "the_host_cells_atoms_by_number_of_bonds_in_r2scan": {"Al": {"3": 3, "4": 49, "5": 2}, "N": {"3": 2, "4": 51, "5": 1}}, "structure_before_relaxing_made_from_the_r2scan_host": {"lattice_angstrom": [[10.972, -0.127, -0.09], [-0.129, 10.337, -0.141], [-0.092, -0.14, 10.443]], "positions_angstrom": {"Al1": [5.47, 5.63, 4.34], "Al2": [7.01, 1.34, 4.86], "Al3": [6.74, 2.03, 1.72], "Al4": [10.19, 6.32, 4.29], "Al5": [3.84, 8.6, 9.27], "Al6": [10.75, 4.83, 9.37], "Al7": [0.8, 8.57, 9.4], "Al8": [9.38, 4.44, 1.67], "Al9": [1.65, 6.93, 5.14], "Al10": [2.84, 5.23, 2.66], "Al11": [7.05, 6.81, 0.55], "Al12": [7.99, 4.62, 7.83], "Al13": [0.64, 9.15, 3.95], "Al14": [5.4, 4.92, 1.94], "Al15": [9.89, 7.21, 7.39], "Al16": [7.62, 1.52, 7.86], "Al17": [5.3, 0.27, 7.46], "Al18": [8.82, 9.22, 3.79], "Al19": [3.38, 9.88, 4.87], "Al20": [5.1, 5.78, 8.97], "Al21": [0.51, 3.76, 3.93], "Al22": [2.85, 6.71, 0.05], "Al23": [0.71, 2.56, 0.64], "Al24": [5.67, 0.58, 10.02], "Al25": [2.01, 1.23, 3.03], "Al26": [10.78, 9.93, 0.9], "Al27": [3.81, 2.55, 0.87], "Al28": [4.61, 7.52, 6.63], "Al29": [10.83, 4.55, 6.49], "Al30": [7.0, 8.49, 8.48], "Al31": [8.34, 4.03, 4.35], "Al32": [1.98, 2.13, 6.27], "Al33": [9.34, 7.15, -0.18], "Al34": [4.79, 7.89, 2.25], "Al35": [5.08, 0.34, 2.57], "Al36": [6.36, 3.67, 9.68], "Al37": [7.57, 9.3, 1.2], "Al38": [2.52, 3.76, 8.76], "Al39": [2.58, 9.75, 1.14], "Al40": [0.64, 7.19, 1.79], "Al41": [4.37, 2.76, 3.86], "Al42": [7.81, 6.54, 2.83], "Al43": [3.14, 4.66, 5.68], "Al44": [10.6, 0.41, 8.47], "Al45": [9.1, 2.41, 10.29], "Al46": [0.74, 9.64, 6.51], "Al47": [8.67, 9.6, 6.28], "Al48": [2.26, 6.15, 7.94], "Al49": [7.73, 6.75, 5.73], "Al50": [2.4, 0.83, 9.16], "Al51": [5.85, 8.85, 4.79], "Al52": [9.99, 1.54, 5.62], "Al53": [9.47, 1.6, 2.7], "Al54": [5.18, 3.38, 6.76], "N55": [8.71, 6.1, 1.23], "N56": [3.77, 8.3, 0.71], "N57": [3.51, 0.99, 1.84], "N58": [4.13, 0.13, 9.01], "N59": [1.88, 8.89, 5.3], "N60": [8.19, 7.98, 7.05], "N61": [5.94, 7.04, 5.39], "N62": [6.19, 1.79, 6.59], "N63": [10.28, 0.98, 10.23], "N64": [6.8, 0.02, 8.61], "N65": [1.33, 0.89, 7.56], "N66": [0.32, 3.02, 5.7], "N67": [9.24, 0.91, 7.22], "N68": [8.5, 4.9, 6.07], "N69": [7.76, 8.08, 10.09], "N70": [6.0, 5.39, 0.2], "N71": [1.4, 10.07, 10.19], "N72": [8.68, 7.36, 4.2], "N73": [1.93, 4.93, 4.28], "N74": [0.96, 4.72, 8.14], "N75": [0.52, 7.38, 3.55], "N76": [1.17, 9.91, 2.4], "N77": [2.24, 7.64, 8.94], "N78": [10.5, 3.85, 0.26], "N79": [7.4, 9.87, 4.85], "N80": [2.93, 1.44, 4.68], "N81": [0.0, 6.48, 6.11], "N82": [4.41, 6.22, 2.89], "N83": [2.27, 2.5, 10.09], "N84": [6.92, 4.95, 3.31], "N85": [10.84, 8.04, 0.34], "N86": [8.68, 2.14, 4.41], "N87": [3.38, 5.31, 9.24], "N88": [8.44, 2.71, 1.56], "N89": [4.63, 9.35, 6.15], "N90": [3.94, 3.73, 2.26], "N91": [9.92, 4.64, 3.47], "N92": [5.26, 7.59, 8.43], "N93": [9.4, 5.9, 8.72], "N94": [4.79, 4.11, 5.09], "N95": [5.9, 1.79, 3.42], "N96": [3.23, 3.27, 7.09], "N97": [8.01, 3.02, 8.94], "N98": [3.1, 6.41, 6.32], "N99": [10.26, 9.9, 5.0], "N100": [9.12, 10.03, 2.12], "N101": [0.51, 2.34, 2.6], "N102": [4.54, 9.26, 3.49], "N103": [6.39, 0.22, 1.23], "N104": [1.79, 5.93, 1.28], "N105": [6.67, 7.82, 2.07], "N106": [5.6, 2.51, 0.18], "N107": [10.71, 8.84, 7.85]}}, "gap_in_hse06_ev": 3.72, "gap_in_r2scan_ev": 2.96, "levels": [{"charges": "+3/+2", "above_valence_edge_in_hse06_ev": 0.91, "below_conduction_edge_in_hse06_ev": 2.81, "above_valence_edge_in_r2scan_ev": 0.18}, {"charges": "+2/+1", "above_valence_edge_in_hse06_ev": 0.88, "below_conduction_edge_in_hse06_ev": 2.85, "above_valence_edge_in_r2scan_ev": 0.31}, {"charges": "+1/0", "above_valence_edge_in_hse06_ev": 2.56, "below_conduction_edge_in_hse06_ev": 1.16, "above_valence_edge_in_r2scan_ev": 1.92}, {"charges": "0/−1", "above_valence_edge_in_hse06_ev": 2.61, "below_conduction_edge_in_hse06_ev": 1.11, "above_valence_edge_in_r2scan_ev": 2.05, "notes_on_hse06": ["Here a carrier lies mainly on the film's atoms beyond the defect's first neighbours at charge −1, in a trap that the film has anyway or that the defect made, or the defect has moved."]}, {"charges": "+3/+1", "above_valence_edge_in_hse06_ev": 0.9, "below_conduction_edge_in_hse06_ev": 2.83, "above_valence_edge_in_r2scan_ev": 0.25}], "vertical_levels": [{"from_charge": "+3", "to_charge": "+2", "above_valence_edge_in_hse06_ev": 2.21, "below_conduction_edge_in_hse06_ev": 1.51}, {"from_charge": "+2", "to_charge": "+3", "above_valence_edge_in_hse06_ev": -0.4, "below_conduction_edge_in_hse06_ev": 4.12, "notes_on_hse06": ["Here it lies within the valence band."]}, {"from_charge": "+2", "to_charge": "+1", "above_valence_edge_in_hse06_ev": 1.94, "below_conduction_edge_in_hse06_ev": 1.79}, {"from_charge": "+1", "to_charge": "+2", "above_valence_edge_in_hse06_ev": -0.12, "below_conduction_edge_in_hse06_ev": 3.84, "notes_on_hse06": ["Here it lies within the valence band."]}, {"from_charge": "+1", "to_charge": "0", "above_valence_edge_in_hse06_ev": 3.36, "below_conduction_edge_in_hse06_ev": 0.36}, {"from_charge": "0", "to_charge": "+1", "above_valence_edge_in_hse06_ev": 1.75, "below_conduction_edge_in_hse06_ev": 1.98}, {"from_charge": "0", "to_charge": "−1", "above_valence_edge_in_hse06_ev": 3.85, "below_conduction_edge_in_hse06_ev": -0.12, "notes_on_hse06": ["Here it lies within the conduction band."]}], "u_by_charge_in_hse06_ev": {"+2": -0.04, "+1": 1.69}, "neutral_formation_energy_as_first_relaxed_in_hse06_ev": 4.43, "neutral_formation_energy_as_first_relaxed_in_r2scan_ev": 4.67, "states_in_hse06": [{"charge": "+3", "unpaired_electrons": 0, "lowest_of_the_charges_tried_at_fermi_levels": "below 0.90 eV", "formation_energy_in_hse06_ev": 0.08, "formation_energy_in_r2scan_ev": 2.25, "correction_included_in_hse06_ev": 1.31, "unpaired_electrons_tried_in_either_method": [0], "starts": {"HSE06": 1, "r²SCAN": 8}, "largest_force_ev_per_angstrom": 0.047, "relaxed_positions_of_atoms_that_moved_over_0.15_angstrom": {"Al6": [11.15, 4.99, 9.7], "Al12": [8.54, 4.67, 7.92], "Al20": [5.08, 5.98, 9.26], "Al29": [11.18, 4.53, 6.54], "Al36": [6.77, 3.56, 10.23], "Al41": [4.3, 2.72, 3.7], "Al54": [4.88, 2.95, 6.39], "N68": [8.25, 4.93, 6.15], "N70": [6.16, 5.37, 0.16], "N74": [1.1, 4.75, 8.24], "N88": [8.32, 2.8, 1.39], "N93": [9.66, 5.92, 8.79], "N97": [7.97, 3.15, 8.88], "N104": [1.59, 5.89, 1.06]}}, {"charge": "+2", "unpaired_electrons": 1, "carriers": "on or beside the defect", "formation_energy_in_hse06_ev": 0.99, "formation_energy_in_r2scan_ev": 2.44, "correction_included_in_hse06_ev": 0.57, "atoms_with_most_spin": [{"atom": "Al20", "spin": 0.27, "from_where_the_vacancy_was_made_angstrom": 1.9, "bonds": "N at 1.77, N at 1.85, N at 1.87 Å"}, {"atom": "Al36", "spin": 0.16, "from_where_the_vacancy_was_made_angstrom": 2.1, "bonds": "N at 1.78, N at 1.84, N at 1.86 Å"}, {"atom": "Al54", "spin": 0.14, "from_where_the_vacancy_was_made_angstrom": 2.3, "bonds": "N at 1.81, N at 1.81, N at 1.86 Å"}], "unpaired_electrons_tried_in_either_method": [1], "starts": {"HSE06": 1, "r²SCAN": 14}, "largest_force_ev_per_angstrom": 0.017, "relaxed_positions_of_atoms_that_moved_over_0.15_angstrom": {"Al6": [11.1, 4.98, 9.68], "Al12": [8.45, 4.68, 7.93], "Al29": [11.13, 4.53, 6.54], "Al36": [6.45, 3.64, 9.84], "Al54": [4.99, 3.13, 6.55], "N68": [8.28, 4.93, 6.14], "N93": [9.62, 5.92, 8.79], "N104": [1.63, 5.89, 1.09]}}, {"charge": "+1", "unpaired_electrons": 0, "carriers": "on or beside the defect", "lowest_of_the_charges_tried_at_fermi_levels": "above 0.90 eV and below 2.56 eV", "formation_energy_in_hse06_ev": 1.87, "formation_energy_in_r2scan_ev": 2.75, "correction_included_in_hse06_ev": 0.11, "unpaired_electrons_tried_in_either_method": [0, 2], "starts": {"HSE06": 1, "r²SCAN": 19}, "largest_force_ev_per_angstrom": 0.027, "relaxed_positions_of_atoms_that_moved_over_0.15_angstrom": {"Al6": [10.95, 4.93, 9.54], "Al12": [8.29, 4.68, 7.91], "Al29": [11.07, 4.53, 6.52], "N68": [8.31, 4.94, 6.11]}}, {"charge": "0", "unpaired_electrons": 1, "carriers": "on or beside the defect", "lowest_of_the_charges_tried_at_fermi_levels": "above 2.56 eV and below 2.61 eV", "formation_energy_in_hse06_ev": 4.43, "formation_energy_in_r2scan_ev": 4.67, "atoms_with_most_spin": [{"atom": "Al12", "spin": 0.29, "from_where_the_vacancy_was_made_angstrom": 2.1, "bonds": "N at 1.88, N at 1.96, N at 2.00 Å"}, {"atom": "Al54", "spin": 0.13, "from_where_the_vacancy_was_made_angstrom": 2.0, "bonds": "N at 1.88, N at 1.89, N at 1.92 Å"}, {"atom": "Al36", "spin": 0.13, "from_where_the_vacancy_was_made_angstrom": 1.9, "bonds": "N at 1.82, N at 1.90, N at 1.92 Å"}], "unpaired_electrons_tried_in_either_method": [1], "starts": {"HSE06": 1, "r²SCAN": 18}, "largest_force_ev_per_angstrom": 0.028, "relaxed_positions_of_atoms_that_moved_over_0.15_angstrom": {"Al6": [10.93, 4.92, 9.5], "Al12": [8.13, 4.82, 7.98], "N93": [9.58, 5.96, 8.77]}}, {"charge": "−1", "unpaired_electrons": 0, "carriers": "some trapped elsewhere in the film", "lowest_of_the_charges_tried_at_fermi_levels": "above 2.61 eV", "formation_energy_in_hse06_ev": 7.04, "formation_energy_in_r2scan_ev": 6.72, "correction_included_in_hse06_ev": 0.33, "shortest_new_or_shortened_unbridged_contacts_between_the_films_cations": ["Al12–Al29 at 2.55 Å"], "trapped_pairs": [{"what": "a pair of electrons", "mainly_on": [{"atom": "Al12", "share": 0.21, "from_where_the_vacancy_was_made_angstrom": 2.6, "bonds": "N at 1.85, N at 1.99, N at 2.10, Al at 2.55 Å"}, {"atom": "Al29", "share": 0.2, "from_where_the_vacancy_was_made_angstrom": 5.1, "bonds": "N at 1.87, N at 1.92, N at 1.98, Al at 2.55 Å"}, {"atom": "N68", "share": 0.11, "from_where_the_vacancy_was_made_angstrom": 2.8, "bonds": "Al at 1.85, Al at 1.86, Al at 1.89 Å"}]}], "other_minima": [{"uncorrected_energy_over_this_in_hse06_ev": 0.6, "unpaired_electrons": 0, "carriers": "on or beside the defect"}], "unpaired_electrons_tried_in_either_method": [0], "starts": {"HSE06": 4, "r²SCAN": 16}, "largest_force_ev_per_angstrom": 0.022, "relaxed_positions_of_atoms_that_moved_over_0.15_angstrom": {"Al6": [10.69, 4.68, 9.15], "Al12": [8.63, 4.41, 7.64], "Al29": [10.97, 4.33, 6.64], "N66": [0.42, 2.93, 5.63], "N68": [7.97, 4.95, 5.99], "N74": [1.15, 4.75, 8.16], "N81": [-0.06, 6.35, 6.13]}}]}